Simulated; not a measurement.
{"formula": "Ca2Pd4GeSi", "space_group": "P-3m1", "property": "Bader charges", "method": {"name": "r²SCAN, with Bader's analysis of the density", "program": "our DFT code", "known_error": "In our tests on over 100 crystals, our DFT code's and VASP's mean charges of an element differed by 0.01 e in the median, and by about 0.3 e at most, in perchlorates, where our DFT code's match a calculation with all the electrons."}, "notes": ["Sites are numbered by element in the order of the structure's list, and are given only where an element's atoms differ by 0.05 e or more.", "A Bader charge is not an oxidation state: in a salt it's usually smaller, and in an alloy it also counts how the atoms share the space.", "Our own script averages the atoms' charges, and gives any maximum of the density on a bond between two like atoms of a non-metal or metalloid to those atoms.", "Electrons between the atoms, as in an electride, count as an atom's unless the density has a maximum there."], "values": {"mean_charges_e": {"Ca": 1.43, "Pd": -0.76, "Ge": 0.01, "Si": 0.17}, "charges_of_unlike_sites_e": {"Pd1": -0.8, "Pd2": -0.72}, "mean_basin_volumes_Å3": {"Ca": 13.9, "Pd": 22.1, "Ge": 19.6, "Si": 18.7}}, "structure": {"cell": {"a": 4.28, "c": 9.728}, "sites": [["Ca", "2d", "1/3", "2/3", 0.2509], ["Pd", "2d", "1/3", "2/3", 0.5573], ["Pd", "2d", "1/3", "2/3", 0.9391], ["Ge", "1a", 0, 0, 0], ["Si", "1b", 0, 0, 0.5]], "relaxed_in": "r²SCAN", "starting_structure": "a calculated one from the Open Quantum Materials Database"}, "ground_state": {"method": "r²SCAN", "program": "our DFT code", "energy_above_hull_meV_per_atom": 94, "magnetic_order": "none"}, "run_times": {"this_property": ["Our DFT code, r²SCAN single point with Bader charges (8 atoms, 576 k-points): 20 s on 4 vCPUs (Intel Xeon)."]}}